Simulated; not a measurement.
{"formula": "Pd3GaSn2", "space_group": "Cmcm", "property": "Mössbauer parameters", "of": {"nucleus": "119Sn"}, "method": {"name": "r²SCAN", "program": "dft", "known_error": "In our tests its isomer shifts missed 27 measured ones by 0.12 mm/s on average, and its splittings were typically a quarter off, and too large for tin(II)."}, "notes": ["The parameters are for atoms at rest. Velocities are for the γ ray of 23.87 keV. The splitting has the sign of eQVzz, for the excited level's tabulated quadrupole moment Q of −132 mb (Stone, IAEA, INDC(NDS)-0833, 2021).", "The isomer shift is against CaSnO₃ or SnO₂, from the density at the nucleus by a straight line that is fitted to the measured shifts of 27 sites. How well it ranks similar crystals hasn't been tested.", "Spin–orbit coupling is left out, which can move the gradients at and beside Sn. In our tests it moved some heavy elements' by next to nothing, and Bi's in Bi₂Se₃ by over half."], "structure": {"cell": {"a": 11.612, "b": 6.94, "c": 5.596}, "sites": [["Pd", "4a", 0, 0, 0], ["Pd", "8e", 0.3576, 0, 0], ["Ga", "4c", 0, 0.3068, 0.25], ["Sn", "8g", 0.1773, 0.8368, 0.25]], "relaxed_in": "r²SCAN", "starting_structure": "a calculated one from the Alexandria database"}, "values": {"sites": {"Sn": {"isomer_shift_mm_per_s": 1.97, "quadrupole_splitting_mm_per_s": 0.65, "Vzz_1e21_V_per_m2": -7.06, "asymmetry": 0.8, "Vzz_axis": "at 58° to its shortest bond (to Pd)"}}}, "ground_state": {"method": "r²SCAN", "program": "dft", "energy_above_hull_meV_per_atom": 53, "magnetic_order": "none"}, "notes_on_the_results": {"notes": ["By Löwdin's projections, Sn's valence shell holds 1.46 s and 2.50 p electrons, of which the p orbital along the axis of Vzz holds 0.88 electrons, and the two across it 0.81 each on average. These counts move charge from anions to cations, so they compare only between sites with like neighbours, and to about 0.03 electron. In our tests an imbalance of under 0.2 electron followed the gradient poorly. In a few test crystals an s electron was worth about +3.6 mm/s of shift, and a p electron −0.4."]}, "run_times": {"this_property": ["r²SCAN single point with electric field gradients (12 atoms, 864 k-points): 35 s on 16 vCPUs (Intel Xeon).", "r²SCAN single point with electric field gradients (12 atoms, 360 k-points): 59 s on 4 vCPUs (Intel Xeon).", "r²SCAN single point (12 atoms, 360 k-points): 89 s on 4 vCPUs (Intel Xeon).", "Together these used 19 vCPU-minutes."]}}